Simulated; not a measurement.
{"title": "SiF₄(g) → SiF₃* + F*, at the two atoms of one dimer (bare Si and bare Si) on otherwise H-covered 3C-SiC(001)-2×1", "sort": "dissociative adsorption", "process": "epitaxy on 3C-SiC from the vapour, or its doping, pretreatment or contamination", "equation": "SiF₄(g) → SiF₃* + F*", "surface": "H-covered 3C-SiC(001)-2×1: rows of dimers, eight to a cell, on the face that ends in Si. Each dangling bond bears H, except at the reacting site. The site is the two atoms of one dimer (Si and Si), which are bare. What it costs to uncover a site isn't counted. In the equation, * marks a group on the surface.", "molecules": ["silicon tetrafluoride"], "series": [{"series": "dissociative adsorption, as the crystal changes (reaction: SiF₄(g) → SiF₃* + F*; face: (001)-2×1; cover of the other sites: H; site: the two atoms of one dimer)", "what_changes": "the crystal", "here": "3C-SiC, at the two atoms of one dimer (bare Si and bare Si)"}, {"series": "dissociative adsorption, as the reaction changes (crystal: 3C-SiC; face: (001)-2×1; cover of the other sites: H; at the two atoms of one dimer (bare Si and bare Si))", "what_changes": "the reaction", "here": "SiF₄(g) → SiF₃* + F*"}], "method": {"slab": "The slab has 7 atomic layers, and was built at the bulk's r²SCAN+rVV10 lattice constants. Its lowest two layers are held, as is the underside's ending of H on dimers. The top's reconstruction and cover were chosen, and weren't tested against others. For this record DFT relaxed all but the 48 held atoms of the slab's 142 (Si₆₄C₄₈H₃₀), in a periodic cell of 12.31 by 12.31 Å at 90° (1.52 nm²) that is 25 Å high.", "dft": "Plane-wave PAW DFT in our DFT code, with a cutoff of 570 eV (around which the plane waves fade out), a 2×2 mesh of k-points shifted from Γ by 0.5 and 0.5 of a step, Gaussian smearing of 0.02 eV and a dipole correction. Each gas is one molecule in a box, at the same cutoff. Structures were converged on r²SCAN+rVV10's own forces, to 0.03 eV/Å unless a doubt says otherwise, by our optimiser, in which a learned potential only chooses the next point. Each energy is then a single point with a search for lower electronic states, magnetic ones included. The values in HSE06-D3(BJ), rev-vdW-DF2 and RPBE are such single points on r²SCAN+rVV10's structures, and not those methods' own minima or saddles. RPBE has no dispersion term, so can put a state that dispersion binds, as it does a large adsorbed molecule, far too high.", "search": "Paths were searched with the potential PET-MAD (PET-MAD-S 1.6, learned from r²SCAN without spin), with D3(BJ) added. From 2 choices of reacting atoms it relaxed 98 poses with the bonds half made, tried to climb from 4 of them to saddles, and drove the bonds from 10 other starts, and found 10 paths, repeats included. One of the lowest paths was then tried in DFT. Each saddle has a negative curvature in DFT, and was followed down on both sides. A lower path, or another reaction altogether, may exist. Any barrier between the gas and the path's start wasn't searched for in DFT.", "zero_point_terms": "They are harmonic, from the vibrations of 13 atoms at and around the reacting bonds, with all the others held. Each is for r²SCAN+rVV10's own states, and needn't suit a method whose value is between others.", "warnings": "The optimiser's points go through the program's interface for dynamics, which can warn of a trajectory's energy whenever the search jumps to an unrelated structure. A real change of electronic state at a given structure shows against its single point, and is then listed as a doubt."}, "known_errors": ["This sort of step missed our check against measurements. Against 3 measured activation energies of hydrides' and HCl's sticking on Si(001) and Ge(001), with zero-point terms added and the lowest of our mechanisms for each, r²SCAN+rVV10 was off by 0.33 eV on average (98% of their mean size), and too low in each. On the same structures the error was 0.26 eV (77%) in HSE06-D3(BJ), 0.21 eV (62%) in rev-vdW-DF2, 0.19 eV (57%) in RPBE. An apparent activation energy of sticking is only a rough measure of the saddle's energy from the gas.", "In 94 random steps of this kind, a second search with two to four times the tries found a path more than 0.1 eV lower, or one with no barrier, in 6, where barriers averaged 1.0 eV. Six slower ones hadn't ended, and neither search can find a mechanism that wasn't among its routes.", "On our structures, mostly of non-metals, VASP's single points repeated 133 of r²SCAN+rVV10's barriers to 0.008 eV on average (1% of their mean size), and 159 reaction energies to 0.012 eV (1%). A finer k-mesh moved such values by under 0.01 eV on average (under 1%), and by 0.17 eV at most.", "Energies are electronic ones, extrapolated to no smearing, with no zero-point, thermal or entropy terms and no spin–orbit coupling. They hold for this slab and coverage, and the slab's size wasn't varied for this case."], "reacting_bonds": {"site_and_mechanism": "SiF₃ goes to a surface Si atom and F to the other", "bonds_to_form": ["Si143–Si12", "F144–Si11"], "bonds_to_break": ["Si143–F144"]}, "outcome": "One saddle was found on the path.", "values": [{"quantity": "barrier", "definition": "The energy of the saddle less that of the path's start.", "eV": {"r²SCAN+rVV10": 0.11, "HSE06-D3(BJ)": 0.1, "rev-vdW-DF2": 0.17, "RPBE": 0.34}, "agreement": "The slab's 3 methods with dispersion span 0.07 eV, or 64% of r²SCAN+rVV10's value.", "zero_point_term_to_add_eV": {"r²SCAN+rVV10": 0.0}}, {"quantity": "saddle's energy from the gas", "definition": "The energy of the saddle less that of the reactants apart. It's negative where the saddle lies below the gas's level.", "eV": {"r²SCAN+rVV10": -0.21, "HSE06-D3(BJ)": -0.28, "rev-vdW-DF2": -0.07, "RPBE": 0.5}, "agreement": "The slab's 3 methods with dispersion agree on the sign, and span 0.21 eV, or 100% of r²SCAN+rVV10's value. RPBE, without dispersion, has the opposite sign to r²SCAN+rVV10.", "zero_point_term_to_add_eV": {"r²SCAN+rVV10": 0.02}}, {"quantity": "reverse barrier", "definition": "The energy of the saddle less that of the path's end.", "eV": {"r²SCAN+rVV10": 2.63, "HSE06-D3(BJ)": 2.74, "rev-vdW-DF2": 2.48, "RPBE": 2.44}, "agreement": "The slab's 3 methods with dispersion span 0.26 eV, or 10% of r²SCAN+rVV10's value.", "zero_point_term_to_add_eV": {"r²SCAN+rVV10": -0.03}}, {"quantity": "largest rise", "definition": "Each method's own largest rise from one state to a later one, between the reactants and the products, among the states that it calculated. In r²SCAN+rVV10 it's from the path's start to the saddle.", "eV": {"r²SCAN+rVV10": 0.11, "HSE06-D3(BJ)": 0.1, "rev-vdW-DF2": 0.17, "RPBE": 0.5}, "agreement": "The slab's 3 methods with dispersion span 0.07 eV, or 64% of r²SCAN+rVV10's value.", "zero_point_term_to_add_eV": {"r²SCAN+rVV10": 0.0}}, {"quantity": "adsorption energy", "definition": "The energy of the path's start less that of the reactants apart. It's negative where the gas binds, before it reacts. Only places near the reacting sites were searched.", "eV": {"r²SCAN+rVV10": -0.32, "HSE06-D3(BJ)": -0.37, "rev-vdW-DF2": -0.24, "RPBE": 0.16}, "agreement": "The slab's 3 methods with dispersion agree on the sign, and span 0.13 eV, or 41% of r²SCAN+rVV10's value. RPBE, without dispersion, has the opposite sign to r²SCAN+rVV10.", "zero_point_term_to_add_eV": {"r²SCAN+rVV10": 0.02}}, {"quantity": "reaction energy", "definition": "The energy of the path's end less that of the reactants apart. It's negative where the step releases energy. The product is the minimum in which this path ends, and may not be the lowest.", "eV": {"r²SCAN+rVV10": -2.84, "HSE06-D3(BJ)": -3.02, "rev-vdW-DF2": -2.55, "RPBE": -1.94}, "agreement": "The slab's 3 methods with dispersion agree on the sign, and span 0.47 eV, or 17% of r²SCAN+rVV10's value. RPBE, without dispersion, has the same sign as r²SCAN+rVV10.", "zero_point_term_to_add_eV": {"r²SCAN+rVV10": 0.05}}], "rate_constants": {"about": "log₁₀ of rates in s⁻¹ over one saddle at one site, by harmonic transition-state theory. Each takes its method's energies, and r²SCAN+rVV10's quantum vibrations of the atoms that the zero-point terms cover, with those under 50 cm⁻¹ raised to that. The spread is that of the methods with dispersion. It isn't the whole error, since tunnelling, other paths, anharmonic motion and the other atoms' entropy are left out. None is given where a barrier is too low for the theory, or from a molecule that the method binds by under 3kT. They haven't been checked against measurements, and aren't rates of growth or etching.", "tables": [{"of": "From the gas over the saddle. It's for a free site and an ideal gas at 1 Torr, and holds while adsorbed molecules mostly desorb again. None is given where they would mostly fill the site.", "rates": [{"celsius": 1100, "log10_per_second": {"r²SCAN+rVV10": 2.7, "HSE06-D3(BJ)": 3.0, "rev-vdW-DF2": 2.2, "RPBE": 0.1}, "spread_in_decades": 0.8}, {"celsius": 1350, "log10_per_second": {"r²SCAN+rVV10": 2.7, "HSE06-D3(BJ)": 3.0, "rev-vdW-DF2": 2.3, "RPBE": 0.5}, "spread_in_decades": 0.7}, {"celsius": 1600, "log10_per_second": {"r²SCAN+rVV10": 2.8, "HSE06-D3(BJ)": 3.0, "rev-vdW-DF2": 2.4, "RPBE": 0.9}, "spread_in_decades": 0.6}]}, {"of": "Backwards from the path's end over the saddle.", "rates": [{"celsius": 1100, "log10_per_second": {"r²SCAN+rVV10": 3.6, "HSE06-D3(BJ)": 3.2, "rev-vdW-DF2": 4.2, "RPBE": 4.3}, "spread_in_decades": 1.0}, {"celsius": 1350, "log10_per_second": {"r²SCAN+rVV10": 5.1, "HSE06-D3(BJ)": 4.7, "rev-vdW-DF2": 5.6, "RPBE": 5.7}, "spread_in_decades": 0.9}, {"celsius": 1600, "log10_per_second": {"r²SCAN+rVV10": 6.2, "HSE06-D3(BJ)": 5.9, "rev-vdW-DF2": 6.6, "RPBE": 6.7}, "spread_in_decades": 0.7}]}]}, "notes": ["HSE06-D3(BJ)'s values are less sure, since the program warned of the surface before the step (dispersion reference change)."], "states": {"about": "All of these are r²SCAN+rVV10's, unless a key names another method. An atom's number is its place in the cell, and a bonded neighbour is any atom within about 1.3 times the sum of the covalent radii, which at a saddle can be a mere contact. Energies count from the surface before the step, with any arriving gas far away. An imaginary wavenumber is from DFT's curvature along a direction that the optimiser's model gave, so its size is a lower limit. Bader's charges are left out where their basins were doubtful, and on a slab with covalent bonds between like atoms, where their signs can mislead. Löwdin's are on another scale, and are too positive by the electrons that their orbitals miss, as their mean shows. A slab's gap and edges are those of the whole thin slab at its k-points, surface states and underside included, so they aren't the material's own. Those points omit Γ, so they can overstate even the slab's gap, and serve only to compare states. Where a molecule has no bound empty level, its LUMO is a state of its box. The dipole is the whole cell's, and is positive where its positive end is on top.", "in_order": [{"state": "the surface before the step", "is": "a minimum", "bonded_neighbours_Å": {"Si11": "C23 1.99, C27 1.99, Si12 2.37", "Si12": "C24 1.83, C28 1.83, Si11 2.37"}, "loewdin_charges_e": {"Si11": 0.19, "Si12": 0.81, "mean of all atoms": 0.04}, "gap_eV": {"r²SCAN+rVV10": 1.06, "HSE06-D3(BJ)": 1.6}, "band_edges_from_the_vacuum_eV": {"r²SCAN+rVV10": {"highest_filled": -4.86, "lowest_empty": -3.8}, "HSE06-D3(BJ)": {"highest_filled": -5.11, "lowest_empty": -3.51}}, "dipole_e_Å": 0.04}, {"state": "the arriving gas", "is": "a molecule of SiF₄", "lengths_Å": {"Si143–F144": 1.56}, "bonded_neighbours_Å": {"Si143": "F147 1.56, F146 1.56, F145 1.56, F144 1.56", "F144": "Si143 1.56"}, "loewdin_charges_e": {"Si143": 2.19, "F144": -0.47, "mean of all atoms": 0.06}, "homo_lumo_gap_eV": {"r²SCAN+rVV10": 10.54, "HSE06-D3(BJ)": 11.55}}, {"state": "the path's start", "is": "a minimum", "energy_eV": -0.32, "lengths_Å": {"Si143–Si12": 3.85, "F144–Si11": 2.57, "Si143–F144": 1.58}, "bonded_neighbours_Å": {"Si11": "C27 1.83, C23 1.83, Si12 2.35", "Si12": "C24 1.98, C28 1.98, Si11 2.35", "Si143": "F146 1.55, F145 1.55, F147 1.56, F144 1.58", "F144": "Si143 1.58"}, "loewdin_charges_e": {"Si11": 0.83, "Si12": 0.16, "Si143": 2.15, "F144": -0.46, "mean of all atoms": 0.04}, "gap_eV": {"r²SCAN+rVV10": 1.42, "HSE06-D3(BJ)": 1.95}, "dipole_e_Å": 0.13}, {"state": "the saddle", "is": "a saddle", "energy_eV": -0.21, "lengths_Å": {"Si143–Si12": 3.15, "F144–Si11": 2.02, "Si143–F144": 1.66}, "angles_deg": {"F144–Si143–Si12": 77, "Si143–F144–Si11": 118}, "imaginary_wavenumber_per_cm": 101, "bonded_neighbours_Å": {"Si11": "C27 1.82, C23 1.82, F144 2.02, Si12 2.32", "Si12": "C28 1.96, C24 1.96, Si11 2.32", "Si143": "F146 1.56, F145 1.56, F147 1.57, F144 1.66", "F144": "Si143 1.66, Si11 2.02"}, "loewdin_charges_e": {"Si11": 0.91, "Si12": 0.17, "Si143": 2.04, "F144": -0.41, "mean of all atoms": 0.04}, "gap_eV": {"r²SCAN+rVV10": 1.77, "HSE06-D3(BJ)": 2.26}, "dipole_e_Å": 0.02}, {"state": "the path's end", "is": "a minimum", "energy_eV": -2.84, "lengths_Å": {"Si143–Si12": 2.36, "F144–Si11": 1.6, "Si143–F144": 3.88}, "bonded_neighbours_Å": {"Si11": "F144 1.60, C27 1.86, C23 1.86, Si12 2.37", "Si12": "C24 1.89, C28 1.89, Si143 2.36, Si11 2.37", "Si143": "F146 1.58, F145 1.58, F147 1.58, Si12 2.36", "F144": "Si11 1.60"}, "loewdin_charges_e": {"Si11": 1.14, "Si12": 0.4, "Si143": 1.67, "F144": -0.47, "mean of all atoms": 0.04}, "gap_eV": {"r²SCAN+rVV10": 2.49, "HSE06-D3(BJ)": 3.03}, "dipole_e_Å": -0.25}]}, "structures": {"about": "Positions in Å of the reacting groups and the atoms that hold them, with the vacuum along +z. The slab is periodic in its plane, so two bonded atoms may be printed a cell apart. The minima and saddles are r²SCAN+rVV10's.", "the path's start": "Si11 6.75 6.16 13.52; Si12 9.05 6.16 13.98; C23 6.16 4.60 12.77; C24 9.22 4.60 12.76; C27 6.16 7.71 12.77; C28 9.22 7.71 12.76; Si143 6.93 6.16 17.19; F144 5.94 6.16 15.95; F145 7.79 4.86 17.16; F146 7.79 7.45 17.16; F147 6.04 6.16 18.47", "the saddle": "Si11 6.70 6.16 13.53; Si12 8.98 6.16 13.92; C23 6.16 4.59 12.77; C24 9.22 4.60 12.76; C27 6.16 7.72 12.77; C28 9.22 7.72 12.76; Si143 7.36 6.16 16.62; F144 6.16 6.16 15.48; F145 8.10 4.78 16.73; F146 8.10 7.53 16.73; F147 6.42 6.15 17.88", "the path's end": "Si11 6.52 6.16 13.75; Si12 8.89 6.16 13.81; C23 6.17 4.61 12.77; C24 9.22 4.61 12.78; C27 6.17 7.70 12.77; C28 9.22 7.71 12.78; Si143 9.56 6.15 16.07; F144 5.79 6.16 15.18; F145 10.38 4.89 16.56; F146 10.37 7.42 16.56; F147 8.23 6.15 16.92"}, "run_times": ["relaxations with the learned potential PET-MAD and D3(BJ) (142 atoms): 204 s on 8 vCPUs (AMD EPYC).", "search for the step's paths with the learned potential PET-MAD and D3(BJ) (147 atoms): 1,321 s on 16 vCPUs (AMD EPYC).", "r²SCAN+rVV10 relaxation in our DFT code, with the learned potential PET-MAD choosing the steps, 3 runs (142 to 147 atoms): 179 to 236 s each on 16 vCPUs (Intel Xeon).", "r²SCAN+rVV10 single point in our DFT code, with a search for lower electronic states, 6 runs (142 to 147 atoms): 279 to 619 s each on 16 vCPUs (AMD EPYC 9755, Intel Xeon, Intel Xeon 6975P-C, Intel Xeon Platinum 8488C).", "r²SCAN+rVV10 relaxation of a molecule in our DFT code, with the learned potential PET-MAD choosing the steps (5 atoms): 40 s on 8 vCPUs (Intel Xeon).", "r²SCAN+rVV10 single point of a molecule in our DFT code, with a search for lower electronic states (5 atoms): 40 s on 8 vCPUs (Intel Xeon).", "r²SCAN+rVV10 search for saddles and their ends in our DFT code, with the learned potential PET-MAD choosing the steps (147 atoms): 786 s on 16 vCPUs (AMD EPYC).", "rev-vdW-DF2 single point of a molecule in our DFT code, with a search for lower electronic states (5 atoms): 17 s on 8 vCPUs (Intel Xeon).", "RPBE single point of a molecule in our DFT code, with a search for lower electronic states (5 atoms): 15 s on 8 vCPUs (AMD EPYC 9755).", "HSE06-D3(BJ) single point of a molecule in our DFT code, with a search for lower electronic states (5 atoms): 32 s on 8 vCPUs (AMD EPYC 9755).", "rev-vdW-DF2 single point in our DFT code, with a search for lower electronic states (142 atoms): 461 s on 16 vCPUs (Intel Xeon).", "RPBE single point in our DFT code, with a search for lower electronic states (142 atoms): 359 s on 16 vCPUs (Intel Xeon).", "HSE06-D3(BJ) single point in our DFT code, with a search for lower electronic states (142 atoms): 870 s on 16 vCPUs (AMD EPYC 9755).", "rev-vdW-DF2 single points on 3 structures in our DFT code, with a search for lower electronic states (147 atoms): 268 s on 16 vCPUs (AMD EPYC).", "RPBE single points on 3 structures in our DFT code, with a search for lower electronic states (147 atoms): 420 s on 16 vCPUs (Intel Xeon).", "HSE06-D3(BJ) single points on 3 structures in our DFT code, with a search for lower electronic states (147 atoms): 3,307 s on 16 vCPUs (AMD EPYC 9755).", "r²SCAN+rVV10 force constants by finite differences in our DFT code, 4 runs (142 to 147 atoms): 772 to 3,365 s each on 16 vCPUs (AMD EPYC, Intel Xeon).", "r²SCAN+rVV10 force constants by finite differences in our DFT code (5 atoms): 202 s on 8 vCPUs (AMD EPYC 9755)."]}